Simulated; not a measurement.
{"formula": "Ag2CdGeTe3Se", "space_group": "Cm", "property": "point defect", "of": {"defect": "Cd vacancy"}, "method": {"name": "r²SCAN+rVV10 supercell at one k-point, searched from several starting structures in PBEsol, corrected for its size, and set against HSE06's band edges", "program": "VASP 6.6.1, with our DFT code for the band edges and the permittivity, and pydefect 0.10.1 for the correction", "known_error": "This sort of defect wasn't checked systematically, but donors' levels deeper than 0.1 eV were 0.4 eV from measured ones on average, and anion vacancies' 0.6 eV; formation energies were 0.5 eV off for Schottky and Frenkel pairs, nearly all in halides, and a like calculation of neutral oxygen vacancies was 0.8 eV off."}, "notes": ["At a charge of 0 or above, the vacancy's holes can bond the anions around it in many ways. So further starting structures brought those anions together, or moved one towards the empty site. The most promising new structures, if any, were also relaxed in r²SCAN+rVV10, and count where it finds them clearly lower. A still lower one isn't ruled out.", "The remaining notes are on the crystal's structure and ground state.", "The ground state's two gaps alone don't show whether spin–orbit coupling has inverted the bands.", "r²SCAN+rVV10 puts Cu's and Ag's filled d levels too high, so such a compound's gap is typically 0.6 to 1.1 eV too narrow, and can close.", "With spin–orbit coupling a gap in r²SCAN+rVV10 is usually too narrow, unless the bands are inverted, so it needn't be nearer the real one than the gap without."], "caution": "Some of these results are doubtful; see the notes after them.", "values": {"host_band_gap_eV": 0.64, "stable_charges": [0, -1, -2], "transition_levels": [{"charges": "0/-1", "above_valence_band_eV": 0.13, "below_conduction_band_eV": 0.51}, {"charges": "-1/-2", "above_valence_band_eV": 0.17, "below_conduction_band_eV": 0.47}], "formation_energy_with_fermi_level_at_valence_band_top_eV": {"+2": 2.1, "0": 1.3, "-1": 1.43, "-2": 1.6}, "formation_energy_with_fermi_level_in_mid_gap_eV": 0.96, "growth_for_these_energies": {"favours_the_defect": "most", "chemical_potentials_from_elements_at_0_K_eV": {"Cd": -1.04}, "in_equilibrium_with": ["the phases into which the crystal would decompose, in its place", "elemental Te", "solid CdSe from the Materials Project", "solid GeTe from Alexandria", "solid Cd₂GeSe₄ (structure by analogy)"]}, "opposite_growth": {"chemical_potentials_from_elements_at_0_K_eV": {"Cd": -1.03}, "in_equilibrium_with": ["the phases into which the crystal would decompose, in its place", "elemental Te", "solid CdTe from the Materials Project"], "adds_to_formation_energy_eV": 0.01}, "unpaired_electrons": {"0": 0, "-1": 1, "-2": 0}}, "structure": {"cell": {"a": 8.714, "b": 8.848, "c": 7.561, "beta": 124.39}, "sites": [["Ag", "4b", 0, 0.2339, 0], ["Cd", "2a", 0.5094, 0, 0.4776], ["Ge", "2a", 0.0196, 0, 0.4802], ["Te", "2a", 0.6554, 0, 0.2217], ["Te", "4b", 0.1229, 0.234, 0.7317], ["Se", "2a", 0.1312, 0, 0.2537]], "relaxed_in": "r²SCAN+rVV10", "starting_structure": "a calculated one from the Open Quantum Materials Database"}, "ground_state": {"method": "r²SCAN+rVV10", "program": "our DFT code", "energy_above_hull_meV_per_atom": 27, "magnetic_order": "none"}, "notes_on_the_results": {"notes": ["Charges from +2 to −2 were calculated, in a supercell of 48 atoms whose images lie 11.6 Å apart. There, at one mean-value k-point, away from Γ, VASP relaxed 35 defect structures with PBEsol, and then, with r²SCAN+rVV10, the best at each charge that the defect held. A relaxation stops, often at its first step in the second functional, once it is predicted to gain under 4 meV more in the first or 8 meV in the second, and that gain is counted. One that runs out of steps may have up to 50 meV left. The size correction (after Kumagai and Oba) uses a static permittivity of 11.3 to 12.0 by axis, from our DFT code's perturbation theory with r²SCAN. That functional gives this crystal a direct gap of only 0.30 eV, so the permittivity is a rough one, from a coarse k-mesh that avoids the points of high symmetry.", "Aligned by the mean electrostatic potential, HSE06's valence-band top lies 0.27 eV below r²SCAN+rVV10's, and its conduction-band bottom 0.14 eV above r²SCAN+rVV10's, whose gap is 0.23 eV with the supercell's settings. These values leave out spin–orbit coupling, which narrows the ground state's gap by 0.11 eV. Unless it is said below, a deep level stays put while those edges move, so its depth changes by that edge's shift.", "No positive state was found to be stable in the gap (though the crossing (+1/0) lies only 0.25 eV inside the valence band). At a charge of −1 the hole has a wide orbital made of the band's own states, so that hole's energy is counted from the valence-band top, and moves with it from r²SCAN to HSE06.", "At a charge of −2, its nearest Se (at first 2.72 Å away) moves about 0.1 Å inwards, and its 3 nearest Te (at first 2.84 Å away) move about 0.3 Å inwards. At a charge of −1, with one unpaired electron and 44% of the atoms' spin on five Te, its nearest Se (at first 2.72 Å away) moves about 0.15 Å inwards, and its 3 nearest Te (at first 2.84 Å away) move about 0.35 Å inwards. At a charge of 0, its nearest Se (at first 2.72 Å away) moves about 0.1 Å inwards, and its 3 nearest Te (at first 2.84 Å away) move by 0.3 to 0.8 Å inwards, and two Te have formed a bond of 2.82 Å.", "These energies put the crystal 27 meV per atom above its competing phases of other formulas, which is within the functional's error, so it is taken as level with them, which narrows the chemical potentials' range or fixes them.", "The following capture's numbers are only for information, and aren't settled, since a carrier has a wide orbital, which so small a cell confines. At a charge of −1 the defect can capture an electron from the conduction-band bottom, which frees 0.47 eV. The atoms then move, by 2.2 amu^½ Å in mass-weighted distance, and give 0.07 eV to phonons, so the emission peaks at 0.40 eV. Of that relaxation, 0.04 eV is the correction for the cell's size, mostly for the ions' polarisation beyond it. The motion and its forces are only those within the cell. They relax too little within the cell for the phonons' energy to be told from noise, but by a classical estimate the band is 0.14 eV wide at half its height at 300 K. As it came, that energy is 17 meV, for a Huang–Rhys factor of 3.8, which is only for information. The two states' parabolas cross 0.62 eV up, which is the classical barrier to capture without light. Any error in HSE06's gap passes into these energies.", "These numbers aren't settled, and are only for information. With the Fermi level at the valence-band top, the formation energy came out at 1.55 eV at a charge of +1.", "At a charge of +2, where it isn't stable, the last carriers may be the band's own, which only so small a cell holds near the defect. The charge −1 is stable by only 0.02 eV, which is within this method's error, so it may not be stable at all."]}, "run_times": {"this_property": ["Our DFT code, r²SCAN single point, 2 runs (8 atoms): 9 s (36 k-points) and 26 s (180 k-points) on 4 vCPUs (AMD EPYC).", "Our DFT code, r²SCAN single point with band energies (8 atoms, 100 k-points, bands at 147 k-points): 17 s on 16 vCPUs (AMD EPYC).", "Our DFT code, r²SCAN single point with band energies, 3 runs (8 atoms): from 18 s (75 k-points, bands at 4 k-points) to 22 s (100 k-points, bands at 30 k-points) on 4 vCPUs (AMD EPYC), summing to 59 s.", "Our DFT code, HSE06 single point with band energies, 2 runs (8 atoms, 75 k-points): 2.5 min (bands at 3 k-points) and 5.2 min (bands at 5 k-points) on 16 vCPUs (AMD EPYC).", "Our DFT code, HSE06 single point (8 atoms, 75 k-points): 2.1 min on 16 vCPUs (AMD EPYC).", "Our DFT code, r²SCAN DFPT permittivity and Born charges with their ground state (8 atoms, 32 k-points): 3.3 min on 16 vCPUs (AMD EPYC).", "Our DFT code, r²SCAN DFPT Γ-point phonons with their ground state (8 atoms, 32 k-points): 12 min on 16 vCPUs (AMD EPYC).", "pydefect, finite-size charge corrections, 29 runs: 2 to 3 s each on 4 vCPUs, summing to 71 s.", "Its runs, timed or not, include those on the perfect crystal, and any on an element, but not those behind its hull of competing phases."]}}